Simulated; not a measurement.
{"formula": "CaF2", "space_group": "Fm-3m", "property": "phonon-limited carrier mobility", "of": {"carriers": "holes"}, "method": {"name": "Iterated Boltzmann equation with all phonons and electron–phonon matrix elements in PBEsol at the structure given, dipoles and quadrupoles included, on bands that our own script fitted to HSE06's, without spin–orbit coupling", "program": "ABINIT 10.8.3, and our DFT code for HSE06's bands"}, "notes": ["The remaining notes are on the crystal's structure and ground state.", "The gap of a halide in r²SCAN is typically 25 to 35% too narrow, by our tests."], "caution": "Some of these results are doubtful; see the notes after them.", "structure": {"cell": {"a": 5.439}, "sites": [["Ca", "4a", 0, 0, 0], ["F", "8c", 0.25, 0.25, 0.25]], "relaxed_in": "r²SCAN", "starting_structure": "a measured one from the Crystallography Open Database"}, "values": {"drift_mobility_300K_cm2_per_V_s": 3.3, "weighted_mobility_300K_cm2_per_V_s": 65, "diffusion_coefficient_300K_cm2_per_s": 0.085, "momentum_relaxation_time_300K_fs": 4.0, "acoustic_branches_share_of_resistance_to_nearest_5_percent": 10, "conductivity_mass_300K_in_electron_masses": 2.1, "density_of_states_mass_of_all_valleys_300K_in_electron_masses": 7.3, "effective_density_of_states_300K_1e19_per_cm3": 49, "modelled_seebeck_coefficient_at_1e18_per_cm3_300K_microvolt_per_K": 690, "modelled_highest_power_factor_300K_microwatt_per_cm_K2": 6.0, "electronic_permittivity": 2.1, "static_permittivity": 8.3, "highest_phonon_energy_meV": 59}, "measured": ["The measured static permittivity is 6.8, at 300 K, by the method of substitution, on single crystals (Andeen et al., Journal of Applied Physics, 1971).", "The measured electronic permittivity is 2.05, at 300 K, by infrared reflectivity, on a single crystal (Aleshchenko et al., arXiv:2012.01962, 2020).", "A static permittivity can change greatly with temperature where a phonon is soft."], "ground_state": {"method": "r²SCAN", "program": "our DFT code", "energy_above_hull_meV_per_atom": 0, "magnetic_order": "none"}, "notes_on_the_results": {"notes": ["The power factor isn't converged with the carriers' mesh of wavevectors.", "At their thermal speed the carriers would travel less than 0.5 nm between collisions, so transport in bands, which the calculation assumes, doesn't hold.", "The holes lie in three valleys at X.", "The permittivities are PBEsol's, with its gap widened by 2.23 eV, as much as HSE06 widens it between PBEsol's edges. 1/ε∞ − 1/ε₀, together with the polar phonons' energy, sets how strongly those of long wavelength scatter. At shorter wavelengths the scattering keeps more of PBEsol's own screening.", "The Seebeck coefficient and the power factor are from a model with these carriers alone, in which the conductivity is a power of the energy, fitted to the Boltzmann equation's solution. The power factor is the highest within the doping that the model covers, at about 4 × 10²⁰ per cm³. The model leaves out scattering by dopants, screening by their carriers, and phonon drag. In our tests on 19 samples of seven crystals, within the doping that it covers, it gave 0.3 to 1.4 times the measured Seebeck coefficients, and typically 0.8 times. It gave 1.2 to 6 times four measured power factors. Whether a crystal with so wide a gap can be doped that far isn't calculated. With a third as many wavevectors the power factor is 58% higher, so it isn't converged and is probably too high.", "With PBEsol's own bands (conductivity mass 2.1 mₑ) and electronic permittivity (2.3), the mobility would be about the same. With a third as many wavevectors for the carriers, the mobility is 13% higher, so a finer mesh would probably lower it further.", "The Fröhlich coupling constant is roughly 8, by the highest phonon alone, so the holes may be trapped as polarons and hop. Their mobility would then be far lower than this.", "The remaining notes are on the crystal's structure and ground state.", "Only estimates put some other structures of this formula higher, so one may still be lower. They rest partly on a stored DFT result in our DFT code's r²SCAN+rVV10, shifted by a fit to the scale of our DFT code's r²SCAN, and partly on a structure that a learned potential relaxed, and DFT didn't."], "on_the_method": {"known_error": "It leaves out defects, dopants, polarons and two-phonon scattering, and our tests, in which ten mobilities came out 0.7 to 3.2 times those measured, had no carriers as slow as these."}}, "run_times": {"this_property": ["ABINIT, PBEsol search for band valleys with its ground state (3 atoms): 43 s on 32 vCPUs (AMD EPYC).", "ABINIT, PBEsol DFPT electron–phonon coupling with its ground state and iterative Boltzmann mobilities (3 atoms, 4×4×4 q-mesh, k-meshes up to 18×18×18 near the band edge): 7.1 min on 60 vCPUs (AMD EPYC)."]}}